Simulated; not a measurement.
{"formula": "AgSbSO2F6", "space_group": "P2_1/c", "property": "surface energy and band edges", "of": {"face": "(0 1 0)", "termination": "O (out of SO), with F at 0.69 Å, F at 0.85 Å, O at 0.94 Å, S (out of SO) at 1.18 Å and 2 F at 2.16 Å beneath it as cut"}, "method": {"name": "r²SCAN on a slab, with HSE06 for the band edges that are marked so", "program": "dft", "known_error": "In our tests on ten faces, ionisation energies were on average 0.4 eV off in HSE06 and 0.8 in r²SCAN, and up to 1.1 and 1.7 too low (MgO), and seven faces' affinities 0.3 and 0.4 eV off on average, and up to 0.9 and 1.2; the surface energy is untested."}, "notes": ["The cut isn't flat, but goes round some atoms.", "The cut breaks 4.8 Ag–F (2.47 to 2.50 Å) and 2.4 Ag–O (2.54 Å) bonds per nm², for the two new faces together.", "The slab is bare and stoichiometric. A learned potential (PET-OMat) chose its cut and starting positions, from which r²SCAN relaxed it, with its middle held. A reconstruction may have been missed.", "The remaining notes are on the crystal's structure and ground state.", "r²SCAN puts Cu's and Ag's filled d levels too high, so such a compound's gap is typically 1 to 2 eV too narrow, and can close.", "With spin–orbit coupling a gap in r²SCAN is usually too narrow, so it needn't be nearer the real one than the gap without."], "caution": "Some of these results are doubtful; see the notes after them.", "values": {"surface_energy_J_per_m2": 0.14, "ionisation_energy_eV": 8.09, "electron_affinity_eV": 5.41, "ionisation_energy_hse06_eV": 9.2, "electron_affinity_hse06_eV": 4.91, "gap_at_face_eV": 2.68, "tensile_surface_stress_averaged_over_directions_N_per_m": 0.3, "outer_atoms_move_out_from_slab_middle_A": {"O": 0.32}}, "structure": {"cell": {"a": 7.535, "b": 8.099, "c": 13.231, "beta": 123.58}, "sites": [["Ag", "4e", 0.2068, 0.2426, 0.4666], ["Sb", "4e", 0.132, 0.7407, 0.3742], ["S", "4e", 0.5019, 0.575, 0.7259], ["O", "4e", 0.3639, 0.0459, 0.6449], ["O", "4e", 0.4174, 0.0707, 0.1508], ["F", "4e", 0.0789, 0.6925, 0.4958], ["F", "4e", 0.0698, 0.5344, 0.881], ["F", "4e", 0.1588, 0.2008, 0.2479], ["F", "4e", 0.1745, 0.714, 0.7481], ["F", "4e", 0.2005, 0.5146, 0.3747], ["F", "4e", 0.4245, 0.7188, 0.9928]], "relaxed_in": "r²SCAN", "starting_structure": "a calculated one from the Materials Project", "slab": {"atoms": 132, "thickness_A": 24.3, "surface_cell": {"a": 7.53, "b": 11.03, "gamma": 91.1}}}, "ground_state": {"method": "r²SCAN", "program": "dft", "energy_above_hull_meV_per_atom": 1, "magnetic_order": "none"}, "notes_on_the_results": {"notes": ["The face is weakly bound and r²SCAN lacks long-range dispersion forces, so its surface energy may be too low.", "The values leave out spin–orbit coupling, which takes the crystal's gap from 2.68 to 2.55 eV, and can move both band edges.", "Another cut of this face gives 0.19 J/m².", "The remaining notes are on the crystal's structure and ground state.", "The ground state's band edges weren't searched for again with spin–orbit coupling, so its gap with that may be too wide."]}, "run_times": {"this_property": ["The learned potential PET-OMat, first guess at the structure, which DFT may not use (44 atoms): 17 s on 4 vCPUs (AMD EPYC).", "The learned potential PET-OMat, screening and relaxations of candidate slabs, 5 runs: from 2.7 min (at most 128 atoms, 1 face) to 10 min (at most 128 atoms, 7 faces) on 16 vCPUs (AMD EPYC), summing to 30 min.", "r²SCAN relaxation in a fixed cell, 9 runs (cell with vacuum): from 1.7 min (44 atoms, 6 k-points, 17 steps) to 6.8 min (132 atoms, 4 k-points, 13 steps) on 16 vCPUs (Intel Xeon), summing to 31 min.", "r²SCAN single point, 15 runs: from 9 s (44 atoms, 18 k-points) to 2.7 min (132 atoms, 6 k-points, cell with vacuum) on 16 vCPUs (Intel Xeon), summing to 16 min.", "r²SCAN single point with band energies, 5 runs: from 8 s (44 atoms, 18 k-points, bands at 1 k-point) to 4.7 min (132 atoms, 6 k-points, bands at 17 k-points, cell with vacuum) on 16 vCPUs (Intel Xeon), summing to 16 min.", "r²SCAN single point with band energies (44 atoms, 12 k-points, bands at 1 k-point): 41 s on 4 vCPUs (Intel Xeon).", "HSE06 single point with band energies (44 atoms, 18 k-points, bands at 3 k-points): 64 s on 32 vCPUs (Intel Xeon).", "HSE06 single point, 3 runs (88 atoms, 4 k-points, cell with vacuum): 3.4 to 5.4 min each on 16 vCPUs (Intel Xeon), summing to 13 min.", "Together these used 29 vCPU-hours.", "These runs were for 5 cuts of its faces together."]}}